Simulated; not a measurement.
{"formula": "Bi2O3", "space_group": "P2_1/c", "property": "relaxed structure and ground state", "method": {"name": "r²SCAN", "program": "ABINIT 10.8.3", "in_general": "The crystal is relaxed with density functional theory in ABINIT, a plane-wave PAW code, using r²SCAN, a meta-GGA functional, with spin. DFT starts from a learned potential's guess (PET-MAD or PET-OMat) where that lies near the starting structure, and from the starting structure too where the guess goes far. A few collinear magnetic orders are tried wherever a moment survives, and the relaxation keeps the starting symmetry unless such an order lowers it. All this is at 0 K, for perfectly ordered crystals, without zero-point energy, spin–orbit coupling, a Hubbard U or long-range dispersion forces. ABINIT's PAW files are the JTH set, which was made with PBE.", "caveats": ["Spin–orbit coupling, which is left out, may narrow this gap. In our tests on 266 insulators with bismuth, pooled over methods from PBE and r²SCAN to hybrids and G₀W₀, it took 0.45 eV off the gap in the median, and up to 1.7.", "With this program's PAW files, the formation energies of some oxides, nitrides and fluorides lay 0.04 to 0.07 eV per atom from another program's in tests."]}, "values": {"volume_Å3_per_atom": 16.71, "density_g_per_cm3": 9.26, "formation_energy_eV_per_atom": -1.273, "band_gap_eV": 2.75, "least_direct_gap_eV": 2.95, "magnetic_order": "none"}, "structure": {"cell": {"a": 5.874, "b": 8.218, "c": 7.512, "beta": 112.86}, "sites": [["Bi", "4e", 0.0241, 0.1829, 0.3632], ["Bi", "4e", 0.4592, 0.5419, 0.7231], ["O", "4e", 0.2315, 0.5286, 0.9903], ["O", "4e", 0.2654, 0.5487, 0.373], ["O", "4e", 0.2774, 0.1972, 0.2088]], "relaxed_in": "r²SCAN", "starting_structure": "a measured one from the Crystallography Open Database", "before_relaxation": {"space_group": "P2_1/c", "cell": {"a": 5.844, "b": 8.157, "c": 7.503, "beta": 112.97}, "sites": [["Bi", "4e", 0.0227, 0.1837, 0.3615], ["Bi", "4e", 0.4599, 0.5426, 0.7238], ["O", "4e", 0.232, 0.5283, 0.9894], ["O", "4e", 0.2649, 0.5477, 0.3728], ["O", "4e", 0.2771, 0.1957, 0.2074]]}}, "measured": ["Measured at an unlisted temperature: a = 5.844 Å, b = 8.157 Å, c = 7.503 Å and β = 112.97° (Ivanov et al., Powder Diffraction 16, 227, 2001; COD 1526458). The relaxed volume is 1.5% larger. In the measured cell, the relaxed fractional coordinates put every atom within 0.02 Å of its measured place."], "notes_on_the_results": {"notes": ["Relaxed Bi₂O₃: space group P2_1/c, 20 atoms in the primitive cell, 16.71 Å³ per atom, 9.26 g/cm³", "Neighbours: Bi1 has 5 O (3 at 2.12 to 2.22 and 2 at 2.52 to 2.63 Å). Bi2 has 6 O at 2.14 to 2.81 Å. O1 has 4 Bi at 2.12 to 2.81 Å. O2 has 3 Bi (1 at 2.14, 1 at 2.22 and 1 at 2.43 Å). O3 has 4 Bi (2 at 2.22, 1 at 2.58 and 1 at 2.63 Å, the nearest two 110° apart). The shortest Bi–Bi distance is 3.49 Å.", "Formation energy: −1.273 eV per atom, from rhombohedral Bi (space group R-3m) and O₂ molecules.", "Magnetism: no moments survive from a start with parallel spins.", "Band gap (r²SCAN): 2.75 eV, indirect, from a point near k = (0.14, 0, −0.52) to Γ. The least direct gap is 2.95 eV, at a point near k = (0.27, 0, 0.28). Spin–orbit coupling, which is left out, may narrow this gap. In our tests on 266 insulators with bismuth, pooled over methods from PBE and r²SCAN to hybrids and G₀W₀, it took 0.45 eV off the gap in the median, and up to 1.7. Here k is in the reciprocal axes of the conventional cell."]}, "run_times": {"this_calculation": ["ABINIT, r²SCAN single point, 2 runs (20 atoms): 7.2 min (60 k-points) and 9.3 min (20 k-points, spin-polarised, light settings) on 16 vCPUs (AMD EPYC).", "The learned potential PET-OMat, finite-difference Hessian to precondition DFT's relaxation (20 atoms): 9 s on 4 vCPUs (AMD EPYC).", "ABINIT, r²SCAN relaxation (20 atoms, 20 k-points, 4 steps): 19 min on 16 vCPUs (AMD EPYC).", "ABINIT, r²SCAN single point with band energies (20 atoms, 36 k-points, bands at 145 k-points): 17 min on 16 vCPUs (AMD EPYC).", "Together these used 14 vCPU-hours."]}}